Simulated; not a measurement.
{"formula": "AgF", "space_group": "P6_3/mmc", "property": "effective masses", "method": {"name": "r²SCAN without spin–orbit coupling or phonons, as the bare bands' conductivity masses, averaged over each edge's carriers at 300 K", "program": "The DFT code and BoltzTraP2 26.3.1"}, "notes": ["A carrier's mass is the harmonic mean over directions.", "The distance to the next band is the least at one k-point, among the states within 0.1 eV of the edge.", "The remaining notes are on the crystal's structure and ground state.", "r²SCAN puts Cu's and Ag's filled d levels too high, so such a compound's gap is typically 1 to 2 eV too narrow, and can close."], "caution": "Some of these results are doubtful; see the notes after them.", "structure": {"cell": {"a": 3.155, "c": 6.577}, "sites": [["Ag", "2c", "1/3", "2/3", 0.25], ["F", "2a", 0, 0, 0]], "relaxed_in": "r²SCAN", "starting_structure": "a calculated one from the Materials Cloud three-dimensional crystals database, as copied in the data set Massive Atomic Diversity"}, "values": {"electron_mass_mₑ": 0.42, "electron_masses_by_direction_mₑ": {"in the ab plane": 0.42, "along c": 0.43}, "electron_density_of_states_mass_mₑ": 0.41, "effective_density_of_conduction_states_at_300_K_per_cm3": 6.7e+18, "conduction_bottom_at": "Γ", "distance_to_the_next_conduction_band_eV": 4.1, "hole_mass_mₑ": 3.0, "hole_masses_by_direction_mₑ": {"in the ab plane": 11, "along c": 1.2}, "hole_density_of_states_mass_mₑ": 15, "effective_density_of_valence_states_at_300_K_per_cm3": 1.4e+21, "valence_top_at": "M", "distance_to_the_next_valence_band_eV": 0.02}, "ground_state": {"method": "r²SCAN", "program": "dft", "energy_above_hull_meV_per_atom": 0, "magnetic_order": "none"}, "notes_on_the_results": {"notes": ["The gap of these bands, 0.24 eV, is well under HSE06's with spin–orbit coupling, 1.42, so their edges may be other states than the real ones, or have other shapes."], "on_the_method": {"known_error": "These bands' gap is far from HSE06's, which our tests don't cover, and a light band's mass can then be off by a factor of two or more."}}, "run_times": {"this_property": ["r²SCAN single point with band energies, 5 runs (4 atoms, 500 k-points): from 6 s (bands at 84 k-points) to 9 s (bands at 320 k-points) on 4 vCPUs (AMD EPYC), summing to 38 s.", "BoltzTraP2, band interpolation and Boltzmann transport (4 atoms, 4 bands, 420 irreducible k-points): 16 s on 4 vCPUs (Intel Xeon).", "Together these used 3.6 vCPU-minutes."]}}